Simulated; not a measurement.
{"material": "CdS₀.₃₇₅Se₀.₆₂₅/In₀.₃₁₂₅Ga₀.₆₈₇₅P₀.₁₂₅Sb₀.₈₇₅ on InAs(110)", "family": "junctions between semiconductors of different families", "design": {"substrate": "InAs", "face": "110", "first": "CdS0.375Se0.625", "second": "In0.3125Ga0.6875P0.125Sb0.875"}, "junction": "CdS₀.₃₇₅Se₀.₆₂₅/In₀.₃₁₂₅Ga₀.₆₈₇₅P₀.₁₂₅Sb₀.₈₇₅ on InAs(110)", "substrate": "InAs", "face": "110", "method": "VASP. Each layer is strained to the substrate's lattice and relaxed in r²SCAN+rVV10. Its band edges are HSE06's, plus the shift that spin–orbit coupling gives the valence edge in r²SCAN. A superlattice of the two, relaxed in r²SCAN, lines them up. An alloy's conduction edge is the centre of its lowest unfolded valley. Its valence edge comes from the centre of its cell's three top levels, split again by the standard three-band formula, with its parents' calculated splitting under this strain and the cell's own strength of spin–orbit coupling.", "check_against_measurements": {"summary": "Against 14 measured junctions between families, the barrier for holes missed by 0.38 eV on average and by up to 0.75. Ten have germanium or its tin alloy as one side, six of them from one laboratory, and all ten steps came out too large in size. Only two join a III–V to a II–VI, and both came out about 0.2 eV too small. The other two, with silicon and copper chloride, came out 0.6 eV too small, and silicon-rich layers were left out of these rules after that was seen. Ten were measured on (001), where the offset depends on the interface's make-up, and all were calculated on (110). Barriers for electrons missed by 0.34 on average, their changes were no better than predicting none, and the gaps weren't scored.", "properties": {"barrier for holes": {"bar": "missed, with values 0.38 eV off on average against a bar of 0.34, though its error in a change is 0.17 where predicting no change has 0.49", "least_change_taken_as_resolved": "0.65 eV"}}, "failed": {"barrier for electrons": "an error in a change of 0.34 eV, against a bar of 0.17 and 0.33 for predicting no change"}}, "limits": "The atoms are at rest and the interfaces abrupt. Each layer is taken as coherent and uniform, whether or not it could be grown so. This method's gaps are mostly too small, by up to about 0.3 eV in cubic III–V compounds, 0.5 in cubic II–VI ones and 0.9 in ZnO, so it can close a narrow gap that is really open. Real interfaces between families mix and dope each other, which is left out. Against the centre of the top levels in cells of 256 atoms, in r²SCAN without spin–orbit coupling, an alloy's valence edge was mostly within 0.04 eV, but up to 0.12 too low in alloys of very unlike anions, whose highest, partly localised level lay up to 0.18 above it. The small cell also mixes the valleys, so the conduction edge can lie 0.3 eV above the cell's lowest level, and is then uncertain by about 0.1.", "definition": "A barrier is the step in energy that a carrier meets in passing from the first layer into the second, as the mean of the superlattice's two interfaces. For electrons it is the second layer's conduction edge less the first's, and for holes the first layer's valence edge less the second's.", "barriers_eV": {"HSE06": {"electrons": 0.548, "holes": -1.498}, "HSE06 with spin–orbit coupling": {"electrons": 0.548, "holes": -1.649}}, "alignment_as_calculated": "of type III (a broken gap), with electrons in the first layer and holes in the second, whose edges overlap by 0.12 eV (within the method's error of touching), though its smaller barrier is near enough to zero for the method's error to change the type", "first_layer": {"material": "CdS0.375Se0.625", "cell": "one special quasirandom structure of 32 atoms", "unstrained_a_by_Vegards_law_A": 6.021, "mean_strain_in_plane_percent": 1.08, "strain_along_growth_axis_percent": -1.16, "mean_tensile_stress_in_plane_GPa": 0.9, "mean_bond_lengths_A": {"Cd–S": 2.561, "Cd–Se": 2.651}, "band_gap_eV": {"HSE06": 1.591, "HSE06 with spin–orbit coupling": 1.527}, "HSE06_valleys_above_conduction_edge_eV": {"Γ": [0.0], "L": [1.84, 1.84, 1.97, 1.97], "X": [2.45, 2.45, 2.44], "Δ": [2.55, 2.55, 2.53]}, "splitting_of_top_two_valence_bands_from_its_parents_under_this_strain_eV": 0.068, "small_cells_own_highest_level_above_the_valence_edge_eV": 0.005, "structure_before_relaxing": {"cell_A": [[8.607, 0.0, 0.0], [0.0, 12.172, 0.0], [0.0, 0.0, 8.46]], "symbols": ["Cd", "S", "Cd", "S", "Cd", "Se", "Cd", "S", "Cd", "Se", "Cd", "Se", "Cd", "Se", "Cd", "S", "Cd", "S", "Cd", "Se", "Cd", "Se", "Cd", "S", "Cd", "Se", "Cd", "Se", "Cd", "Se", "Cd", "Se"], "positions_A": [[0.0, 0.0, 1.058], [0.0, 1.522, 3.173], [2.152, 3.043, 3.173], [2.152, 4.564, 1.058], [0.0, 0.0, 5.288], [0.0, 1.522, 7.403], [2.152, 3.043, 7.403], [2.152, 4.564, 5.288], [0.0, 6.086, 1.058], [0.0, 7.608, 3.173], [2.152, 9.129, 3.173], [2.152, 10.65, 1.058], [0.0, 6.086, 5.288], [0.0, 7.608, 7.403], [2.152, 9.129, 7.403], [2.152, 10.65, 5.288], [4.303, 0.0, 1.058], [4.303, 1.522, 3.173], [6.455, 3.043, 3.173], [6.455, 4.564, 1.058], [4.303, 0.0, 5.288], [4.303, 1.522, 7.403], [6.455, 3.043, 7.403], [6.455, 4.564, 5.288], [4.303, 6.086, 1.058], [4.303, 7.608, 3.173], [6.455, 9.129, 3.173], [6.455, 10.65, 1.058], [4.303, 6.086, 5.288], [4.303, 7.608, 7.403], [6.455, 9.129, 7.403], [6.455, 10.65, 5.288]]}, "structure_after_relaxing": {"cell_A": [[8.607, 0.0, 0.0], [0.0, 12.172, 0.0], [0.0, 0.0, 8.416]], "symbols": ["Cd", "S", "Cd", "S", "Cd", "Se", "Cd", "S", "Cd", "Se", "Cd", "Se", "Cd", "Se", "Cd", "S", "Cd", "S", "Cd", "Se", "Cd", "Se", "Cd", "S", "Cd", "Se", "Cd", "Se", "Cd", "Se", "Cd", "Se"], "positions_A": [[0.002, 0.079, 1.117], [0.021, 1.581, 3.181], [2.152, 3.025, 3.162], [2.152, 4.533, 1.083], [0.065, 0.008, 5.199], [0.022, 1.567, 7.343], [2.152, 3.138, 7.362], [2.152, 4.542, 5.232], [0.067, 6.014, 1.056], [0.022, 7.584, 3.178], [2.152, 9.155, 3.218], [2.152, 10.698, 1.065], [-0.0, 5.942, 5.253], [0.023, 7.584, 7.34], [2.152, 9.18, 7.298], [2.152, 10.703, 5.243], [4.302, 0.079, 1.117], [4.283, 1.581, 3.181], [6.455, 2.956, 3.217], [6.455, 4.545, 1.081], [4.238, 0.008, 5.199], [4.281, 1.567, 7.343], [6.455, 3.069, 7.302], [6.455, 4.544, 5.228], [4.236, 6.014, 1.056], [4.281, 7.584, 3.178], [6.455, 9.085, 3.158], [6.455, 10.703, 1.066], [4.304, 5.942, 5.253], [4.281, 7.584, 7.34], [6.455, 9.109, 7.361], [6.455, 10.709, 5.245]]}}, "second_layer": {"material": "In0.3125Ga0.6875P0.125Sb0.875", "cell": "one special quasirandom structure of 32 atoms", "unstrained_a_by_Vegards_law_A": 6.157, "mean_strain_in_plane_percent": -1.15, "strain_along_growth_axis_percent": 0.77, "mean_tensile_stress_in_plane_GPa": -1.3, "mean_bond_lengths_A": {"Ga–P": 2.415, "Ga–Sb": 2.642, "In–P": 2.596, "In–Sb": 2.769}, "band_gap_eV": {"HSE06": 0.641, "HSE06 with spin–orbit coupling": 0.426}, "HSE06_valleys_above_conduction_edge_eV": {"Γ": [0.0], "L": [0.43, 0.43, 0.26, 0.26], "Δ": [0.79, 0.79, 0.59], "X": [0.87, 0.85, 0.61]}, "splitting_of_top_two_valence_bands_from_its_parents_under_this_strain_eV": 0.089, "small_cells_own_highest_level_above_the_valence_edge_eV": 0.02, "structure_before_relaxing": {"cell_A": [[8.607, 0.0, 0.0], [0.0, 12.172, 0.0], [0.0, 0.0, 8.768]], "symbols": ["In", "Sb", "In", "Sb", "Ga", "Sb", "In", "Sb", "Ga", "P", "Ga", "Sb", "In", "Sb", "Ga", "Sb", "Ga", "Sb", "In", "Sb", "Ga", "Sb", "Ga", "P", "Ga", "Sb", "Ga", "Sb", "Ga", "Sb", "Ga", "Sb"], "positions_A": [[0.0, 0.0, 1.096], [0.0, 1.522, 3.288], [2.152, 3.043, 3.288], [2.152, 4.564, 1.096], [0.0, 0.0, 5.48], [0.0, 1.522, 7.672], [2.152, 3.043, 7.672], [2.152, 4.564, 5.48], [0.0, 6.086, 1.096], [0.0, 7.608, 3.288], [2.152, 9.129, 3.288], [2.152, 10.65, 1.096], [0.0, 6.086, 5.48], [0.0, 7.608, 7.672], [2.152, 9.129, 7.672], [2.152, 10.65, 5.48], [4.303, 0.0, 1.096], [4.303, 1.522, 3.288], [6.455, 3.043, 3.288], [6.455, 4.564, 1.096], [4.303, 0.0, 5.48], [4.303, 1.522, 7.672], [6.455, 3.043, 7.672], [6.455, 4.564, 5.48], [4.303, 6.086, 1.096], [4.303, 7.608, 3.288], [6.455, 9.129, 3.288], [6.455, 10.65, 1.096], [4.303, 6.086, 5.48], [4.303, 7.608, 7.672], [6.455, 9.129, 7.672], [6.455, 10.65, 5.48]]}, "structure_after_relaxing": {"cell_A": [[8.607, 0.0, 0.0], [0.0, 12.172, 0.0], [0.0, 0.0, 8.774]], "symbols": ["In", "Sb", "In", "Sb", "Ga", "Sb", "In", "Sb", "Ga", "P", "Ga", "Sb", "In", "Sb", "Ga", "Sb", "Ga", "Sb", "In", "Sb", "Ga", "Sb", "Ga", "P", "Ga", "Sb", "Ga", "Sb", "Ga", "Sb", "Ga", "Sb"], "positions_A": [[-0.029, 0.009, 1.061], [-0.04, 1.478, 3.404], [2.195, 3.049, 3.284], [2.114, 4.769, 1.127], [-0.013, -0.064, 5.5], [-0.123, 1.573, 7.542], [2.165, 3.093, 7.687], [2.242, 4.709, 5.464], [-0.045, 6.287, 1.244], [-0.035, 7.656, 3.232], [2.031, 8.983, 3.3], [2.217, 10.529, 1.101], [-0.144, 6.164, 5.379], [-0.018, 7.667, 7.758], [2.178, 9.096, 7.655], [2.12, 10.565, 5.47], [4.348, -0.082, 1.094], [4.339, 1.345, 3.294], [6.4, 3.186, 3.439], [6.47, 4.658, 1.034], [4.313, -0.119, 5.475], [4.406, 1.439, 7.66], [6.423, 3.207, 7.527], [6.372, 4.628, 5.565], [4.326, 6.17, 1.094], [4.35, 7.571, 3.331], [6.585, 9.014, 3.283], [6.402, 10.503, 1.116], [4.472, 6.052, 5.5], [4.335, 7.588, 7.646], [6.439, 9.136, 7.671], [6.485, 10.551, 5.456]]}}, "superlattice_before_relaxing": {"cell_A": [[8.607, 0.0, 0.0], [0.0, 12.172, 0.0], [0.0, 0.0, 34.381]], "symbols": ["Cd", "S", "Cd", "S", "Cd", "Se", "Cd", "S", "Cd", "Se", "Cd", "Se", "Cd", "Se", "Cd", "S", "Cd", "S", "Cd", "Se", "Cd", "Se", "Cd", "S", "Cd", "Se", "Cd", "Se", "Cd", "Se", "Cd", "Se", "Cd", "S", "Cd", "S", "Cd", "Se", "Cd", "S", "Cd", "Se", "Cd", "Se", "Cd", "Se", "Cd", "S", "Cd", "S", "Cd", "Se", "Cd", "Se", "Cd", "S", "Cd", "Se", "Cd", "Se", "Cd", "Se", "Cd", "Se", "In", "Sb", "In", "Sb", "Ga", "Sb", "In", "Sb", "Ga", "P", "Ga", "Sb", "In", "Sb", "Ga", "Sb", "Ga", "Sb", "In", "Sb", "Ga", "Sb", "Ga", "P", "Ga", "Sb", "Ga", "Sb", "Ga", "Sb", "Ga", "Sb", "In", "Sb", "In", "Sb", "Ga", "Sb", "In", "Sb", "Ga", "P", "Ga", "Sb", "In", "Sb", "Ga", "Sb", "Ga", "Sb", "In", "Sb", "Ga", "Sb", "Ga", "P", "Ga", "Sb", "Ga", "Sb", "Ga", "Sb", "Ga", "Sb"], "positions_A": [[0.002, 0.079, 1.117], [0.021, 1.581, 3.181], [2.152, 3.025, 3.162], [2.152, 4.533, 1.083], [0.065, 0.008, 5.199], [0.022, 1.567, 7.343], [2.152, 3.138, 7.362], [2.152, 4.542, 5.232], [0.067, 6.014, 1.056], [0.022, 7.584, 3.178], [2.152, 9.155, 3.218], [2.152, 10.698, 1.065], [8.607, 5.942, 5.253], [0.023, 7.584, 7.34], [2.152, 9.18, 7.298], [2.152, 10.703, 5.243], [4.302, 0.079, 1.117], [4.283, 1.581, 3.181], [6.455, 2.956, 3.217], [6.455, 4.545, 1.081], [4.238, 0.008, 5.199], [4.281, 1.567, 7.343], [6.455, 3.069, 7.302], [6.455, 4.544, 5.228], [4.236, 6.014, 1.056], [4.281, 7.584, 3.178], [6.455, 9.085, 3.158], [6.455, 10.703, 1.066], [4.304, 5.942, 5.253], [4.281, 7.584, 7.34], [6.455, 9.109, 7.361], [6.455, 10.709, 5.245], [0.002, 0.079, 9.533], [0.021, 1.581, 11.597], [2.152, 3.025, 11.578], [2.152, 4.533, 9.499], [0.065, 0.008, 13.615], [0.022, 1.567, 15.759], [2.152, 3.138, 15.779], [2.152, 4.542, 13.648], [0.067, 6.014, 9.472], [0.022, 7.584, 11.594], [2.152, 9.155, 11.634], [2.152, 10.698, 9.481], [8.607, 5.942, 13.669], [0.023, 7.584, 15.756], [2.152, 9.18, 15.714], [2.152, 10.703, 13.659], [4.302, 0.079, 9.533], [4.283, 1.581, 11.597], [6.455, 2.956, 11.633], [6.455, 4.545, 9.497], [4.238, 0.008, 13.615], [4.281, 1.567, 15.759], [6.455, 3.069, 15.718], [6.455, 4.544, 13.644], [4.236, 6.014, 9.472], [4.281, 7.584, 11.594], [6.455, 9.085, 11.574], [6.455, 10.703, 9.482], [4.304, 5.942, 13.669], [4.281, 7.584, 15.756], [6.455, 9.109, 15.777], [6.455, 10.709, 13.661], [8.578, 0.009, 17.893], [8.567, 1.478, 20.236], [2.195, 3.049, 20.116], [2.114, 4.769, 17.959], [8.594, 12.108, 22.332], [8.484, 1.573, 24.374], [2.165, 3.093, 24.519], [2.242, 4.709, 22.296], [8.562, 6.287, 18.076], [8.572, 7.656, 20.064], [2.031, 8.983, 20.132], [2.217, 10.529, 17.933], [8.463, 6.164, 22.211], [8.589, 7.667, 24.59], [2.178, 9.096, 24.487], [2.12, 10.565, 22.302], [4.348, 12.09, 17.926], [4.339, 1.345, 20.126], [6.4, 3.186, 20.271], [6.47, 4.658, 17.866], [4.313, 12.053, 22.307], [4.406, 1.439, 24.492], [6.423, 3.207, 24.359], [6.372, 4.628, 22.398], [4.326, 6.17, 17.926], [4.35, 7.571, 20.163], [6.585, 9.014, 20.115], [6.402, 10.503, 17.948], [4.472, 6.052, 22.332], [4.335, 7.588, 24.478], [6.439, 9.136, 24.503], [6.485, 10.551, 22.288], [8.578, 0.009, 26.667], [8.567, 1.478, 29.01], [2.195, 3.049, 28.891], [2.114, 4.769, 26.734], [8.594, 12.108, 31.106], [8.484, 1.573, 33.149], [2.165, 3.093, 33.293], [2.242, 4.709, 31.07], [8.562, 6.287, 26.851], [8.572, 7.656, 28.839], [2.031, 8.983, 28.906], [2.217, 10.529, 26.707], [8.463, 6.164, 30.985], [8.589, 7.667, 33.365], [2.178, 9.096, 33.262], [2.12, 10.565, 31.076], [4.348, 12.09, 26.7], [4.339, 1.345, 28.901], [6.4, 3.186, 29.045], [6.47, 4.658, 26.641], [4.313, 12.053, 31.082], [4.406, 1.439, 33.267], [6.423, 3.207, 33.133], [6.372, 4.628, 31.172], [4.326, 6.17, 26.701], [4.35, 7.571, 28.937], [6.585, 9.014, 28.89], [6.402, 10.503, 26.723], [4.472, 6.052, 31.107], [4.335, 7.588, 33.252], [6.439, 9.136, 33.278], [6.485, 10.551, 31.062]]}, "superlattice_after_relaxing": {"cell_A": [[8.607, 0.0, 0.0], [0.0, 12.172, 0.0], [0.0, 0.0, 34.381]], "symbols": ["Cd", "S", "Cd", "S", "Cd", "Se", "Cd", "S", "Cd", "Se", "Cd", "Se", "Cd", "Se", "Cd", "S", "Cd", "S", "Cd", "Se", "Cd", "Se", "Cd", "S", "Cd", "Se", "Cd", "Se", "Cd", "Se", "Cd", "Se", "Cd", "S", "Cd", "S", "Cd", "Se", "Cd", "S", "Cd", "Se", "Cd", "Se", "Cd", "Se", "Cd", "S", "Cd", "S", "Cd", "Se", "Cd", "Se", "Cd", "S", "Cd", "Se", "Cd", "Se", "Cd", "Se", "Cd", "Se", "In", "Sb", "In", "Sb", "Ga", "Sb", "In", "Sb", "Ga", "P", "Ga", "Sb", "In", "Sb", "Ga", "Sb", "Ga", "Sb", "In", "Sb", "Ga", "Sb", "Ga", "P", "Ga", "Sb", "Ga", "Sb", "Ga", "Sb", "Ga", "Sb", "In", "Sb", "In", "Sb", "Ga", "Sb", "In", "Sb", "Ga", "P", "Ga", "Sb", "In", "Sb", "Ga", "Sb", "Ga", "Sb", "In", "Sb", "Ga", "Sb", "Ga", "P", "Ga", "Sb", "Ga", "Sb", "Ga", "Sb", "Ga", "Sb"], "positions_A": [[-0.031, -0.008, 1.048], [0.018, 1.395, 3.188], [2.149, 2.827, 3.192], [2.155, 4.413, 1.161], [0.06, -0.184, 5.2], [0.016, 1.383, 7.332], [2.154, 2.943, 7.359], [2.149, 4.359, 5.242], [0.044, 5.893, 0.971], [0.03, 7.381, 3.182], [2.147, 8.977, 3.13], [2.164, 10.588, 0.976], [8.603, 5.76, 5.274], [0.02, 7.395, 7.365], [2.151, 8.993, 7.25], [2.15, 10.51, 5.181], [4.333, 0.025, 1.017], [4.282, 1.396, 3.18], [6.454, 2.77, 3.113], [6.433, 4.36, 0.913], [4.241, -0.18, 5.2], [4.285, 1.371, 7.354], [6.451, 2.895, 7.253], [6.454, 4.348, 5.15], [4.242, 5.926, 0.978], [4.269, 7.393, 3.19], [6.456, 8.852, 3.134], [6.442, 10.55, 1.072], [4.303, 5.754, 5.263], [4.281, 7.396, 7.346], [6.453, 8.923, 7.321], [6.454, 10.514, 5.197], [-0.002, -0.12, 9.512], [0.019, 1.394, 11.566], [2.151, 2.828, 11.518], [2.15, 4.366, 9.476], [0.066, -0.178, 13.581], [0.014, 1.473, 15.68], [2.166, 3.041, 15.784], [2.158, 4.338, 13.581], [0.061, 5.848, 9.526], [0.022, 7.38, 11.688], [2.151, 8.966, 11.613], [2.151, 10.499, 9.452], [8.606, 5.713, 13.773], [0.017, 7.458, 15.831], [2.163, 9.069, 15.725], [2.161, 10.54, 13.627], [4.302, -0.115, 9.558], [4.283, 1.39, 11.629], [6.456, 2.775, 11.613], [6.455, 4.359, 9.472], [4.24, -0.141, 13.686], [4.292, 1.375, 15.913], [6.445, 3.019, 15.88], [6.451, 4.319, 13.662], [4.242, 5.842, 9.494], [4.283, 7.392, 11.636], [6.459, 8.889, 11.54], [6.453, 10.504, 9.452], [4.308, 5.715, 13.694], [4.287, 7.428, 15.749], [6.446, 8.982, 15.721], [6.449, 10.555, 13.596], [8.598, 0.105, 17.937], [8.559, 1.682, 20.216], [2.201, 3.242, 20.103], [2.119, 4.86, 17.865], [8.588, 12.298, 22.314], [8.483, 1.759, 24.369], [2.165, 3.277, 24.549], [2.251, 4.88, 22.306], [8.606, 6.406, 18.104], [8.581, 7.839, 20.051], [2.025, 9.161, 20.202], [2.206, 10.625, 17.999], [8.474, 6.339, 22.198], [8.592, 7.85, 24.574], [2.172, 9.293, 24.525], [2.117, 10.757, 22.343], [4.32, 12.164, 17.992], [4.346, 1.531, 20.118], [6.389, 3.392, 20.353], [6.485, 4.847, 17.977], [4.314, 12.235, 22.294], [4.408, 1.627, 24.471], [6.423, 3.394, 24.399], [6.372, 4.827, 22.459], [4.303, 6.283, 17.954], [4.343, 7.764, 20.151], [6.59, 9.214, 20.124], [6.408, 10.621, 17.92], [4.472, 6.248, 22.328], [4.326, 7.78, 24.48], [6.44, 9.319, 24.532], [6.485, 10.727, 22.311], [8.58, 0.211, 26.676], [8.572, 1.671, 29.03], [2.199, 3.256, 29.0], [2.116, 4.932, 26.786], [8.599, 12.293, 31.118], [8.471, 1.655, 33.228], [2.154, 3.173, 33.318], [2.23, 4.934, 31.188], [8.568, 6.462, 26.823], [8.574, 7.849, 28.789], [2.031, 9.163, 28.92], [2.217, 10.726, 26.735], [8.462, 6.402, 30.93], [8.591, 7.792, 33.342], [2.167, 9.236, 33.26], [2.118, 10.739, 31.089], [4.349, 12.282, 26.667], [4.335, 1.537, 28.861], [6.398, 3.373, 29.074], [6.47, 4.842, 26.668], [4.314, 12.211, 31.004], [4.419, 1.602, 33.132], [6.432, 3.291, 33.029], [6.387, 4.844, 31.183], [4.319, 6.344, 26.692], [4.347, 7.75, 28.919], [6.584, 9.197, 28.916], [6.407, 10.698, 26.749], [4.477, 6.277, 31.109], [4.339, 7.748, 33.286], [6.456, 9.288, 33.339], [6.493, 10.719, 31.106]]}, "run_times": ["r²SCAN+rVV10 relaxation of a strained layer in VASP, 2 runs (32 atoms): 2,034 to 3,534 s each on 16 vCPUs (AMD EPYC).", "r²SCAN and HSE06 levels of a strained layer in VASP, 2 runs (32 atoms): 1,892 to 3,097 s each on 16 vCPUs (AMD EPYC, Intel Xeon).", "r²SCAN levels of a strained layer, without and with spin–orbit coupling, in VASP, 2 runs (32 atoms): 1,066 to 1,845 s each on 16 vCPUs (AMD EPYC).", "r²SCAN relaxation of the superlattice in VASP (128 atoms): 5,042 s on 60 vCPUs (AMD EPYC)."]}